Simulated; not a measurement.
{"formula": "CoSO4", "space_group": "I-4", "property": "orbital make-up of the electronic states", "method": {"name": "r²SCAN+U (U = 2.3 eV on Co), with Löwdin's projections of the states", "program": "our DFT code", "known_error": "In our tests on eleven compounds of Cr to Ni, VASP's U, which acts on other orbitals than our DFT code's, gave the d states 1 to 9 points more of the valence edge, in one made the lowest empty state another band's, and moved the d states' centre up by up to 0.4 eV and the anion's p down by up to 0.6 in the five where those were compared, while another choice of orbitals often changes a share by 10 to 60% of itself."}, "notes": ["Our DFT code projects the states on free atoms' orbitals, made orthogonal by Löwdin's method, and our own script averages over energy, so counts and shares are approximate.", "A shell's centre is the mean energy of the middle 80% of its filled states, over all its element's atoms, and its marks are the means around their 10% and 90% points. Its count includes its share of the bonds, so a formally empty shell has one too.", "What a shell has below the lowest energy that is counted, as in the 2s bands of N, O and F, is left out, so its count can be short.", "Energies are from the valence-band top, and states are counted down to −12 eV. A shell may have gaps between its marks, so its centre is a mean and needn't be a level. Weight in a distant band can pull a mark far out, and the centre too.", "The U lowers the filled states of the shell that it acts on and raises the empty ones, so these figures depend on its size.", "The shares of the highest filled and the lowest empty state are means over any states that are degenerate with them. Those within 0.3 eV can differ, since a flatter band nearby can outweigh that state.", "The rest of the states lies in shells that aren't named, such as most elements' outer s, or in no orbital, as between the atoms. Most metals' empty p shells aren't projected on, so their neighbours' counts and shares take in part of that weight.", "The remaining notes are on the crystal's structure and ground state.", "In our tests on oxides, the gap in r²SCAN with a U missed measured ones by 0.5 eV on average, and was about as often too wide as too narrow.", "r²SCAN+U can choose the wrong magnetic order, or give one to a crystal that really has none."], "caution": "The crystal's structure or ground state is in some doubt; see the notes after the results.", "values": {"filled_shells": {"Co 3d": {"electrons_per_atom": 7.2, "centre_eV": -2.45, "lower_mark_eV": -5.3, "upper_mark_eV": -0.4}, "S 3p": {"electrons_per_atom": 1.2, "centre_eV": -6.95, "lower_mark_eV": -7.6, "upper_mark_eV": -3.7}, "O 2p": {"electrons_per_atom": 4.9, "centre_eV": -3.7, "lower_mark_eV": -7.8, "upper_mark_eV": -1.0}}, "shares_within_0.3_eV_of_the_valence_band_top_percent": {"Co 3d": 57, "O 2p": 41, "the rest": 1}, "shares_within_0.3_eV_of_the_conduction_band_bottom_percent": {"Co 3d": 88, "O 2p": 6, "S 3p": 1, "the rest": 5}, "shares_of_the_highest_filled_state_percent": {"O 2p": 52, "Co 3d": 47, "the rest": 1}, "shares_of_the_lowest_empty_state_percent": {"Co 3d": 89, "O 2p": 4, "S 3p": 2, "the rest": 5}}, "structure": {"cell": {"a": 5.022, "c": 7.3}, "sites": [["Co", "2a", 0, 0, 0], ["S", "2c", 0, 0.5, 0.25], ["O", "8g", 0.1958, 0.3549, 0.364]], "relaxed_in": "r²SCAN+U (U = 2.3 eV on Co)", "starting_structure": "a calculated one from the Open Quantum Materials Database"}, "ground_state": {"method": "r²SCAN+U", "program": "our DFT code", "energy_above_hull_meV_per_atom": 49, "magnetic_order": "antiferromagnetic"}, "notes_on_the_results": {"notes": ["The remaining notes are on the crystal's structure and ground state.", "The crystal lies 49 meV per atom above another structure of this formula, one from the Materials Project in space group Cmcm.", "The electrons with a U may settle in several states, and this is the lowest that a search found in this cell."]}, "run_times": {"this_property": ["Our DFT code, r²SCAN+U single point with density of states (12 atoms, 100 k-points, 968-point k-mesh for the density of states, spin-polarised): 38 s on 16 vCPUs (Intel Xeon)."]}}